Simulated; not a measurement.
{"formula": "TaGa3", "space_group": "I4/mmm", "property": "Seebeck coefficient against doping and temperature", "of": {"carriers": "electrons"}, "method": {"name": "Boltzmann equation at a constant relaxation time, on r²SCAN's bands with spin–orbit coupling", "program": "The DFT code and BoltzTraP2 26.3.1", "known_error": "In our tests on six undoped semimetals at 300 K, it had the wrong sign in four, and missed the measured coefficients by 9 to 177 μV/K. In later tests with the DFT code on ScAs and WSi₂, whose bands overlap by over 1 eV, it had the right signs, and missed their small coefficients by up to 7 μV/K. Our only test on a doped crystal whose bands overlap by over 0.1 eV in r²SCAN was Cu₃SbSe₄, which is really a semiconductor, and there it missed measured coefficients by up to 340 μV/K."}, "notes": ["Each mass is that of one parabolic band with as many electrons and the same conductivity or Seebeck coefficient. Those are of the electrons alone, and count the undoped crystal's own among them.", "The values without an axis are for grains of all orientations side by side.", "While one sign of carrier conducts, the coefficient depends on how the relaxation time changes with energy, and not on its length. The second set of values has scattering in proportion to the density of states, which in doped crystals missed measurements by more, nearly always falling short, and sometimes had the wrong sign. Among undoped semimetals it had the measured sign in CoSi, NbP, NbAs, TaAs and ScAs, but on r²SCAN's bands not in Fe₂VAl.", "Doping only moves the Fermi level in the static crystal's bands, which is crude at 10²¹ per cm³. Phonon drag and polarons are left out, and whether the crystal can be so doped or so heated isn't calculated."], "caution": "Some of these results are doubtful; see the notes after them.", "structure": {"cell": {"a": 3.789, "c": 8.668}, "sites": [["Ta", "2a", 0, 0, 0], ["Ga", "2b", 0, 0, 0.5], ["Ga", "4d", 0, 0.5, 0.25]], "relaxed_in": "r²SCAN", "starting_structure": "a calculated one from the Materials Project"}, "values": {"net_doping_per_cm3": [1e+18, 1e+19, 1e+20, 1e+21], "seebeck_coefficient_microvolt_per_K": {"300 K": [-16, -16, -19, -28], "600 K": [-24, -25, -28, -49], "900 K": [-30, -31, -34, -61]}, "seebeck_coefficient_with_scattering_by_density_of_states_microvolt_per_K": {"300 K": [0, 0, -2, -20], "600 K": [-2, -3, -5, -23], "900 K": [-1, -1, -3, -20]}, "seebeck_coefficient_by_axis_microvolt_per_K": {"a": {"300 K": [-5, -5, -9, -26], "600 K": [-13, -13, -17, -45], "900 K": [-23, -24, -27, -57]}, "c": {"300 K": [-47, -47, -46, -32], "600 K": [-55, -55, -58, -57], "900 K": [-49, -49, -53, -69]}}, "conductivity_over_relaxation_time_1e18_per_ohm_m_s": {"300 K": [81, 82, 84, 110], "600 K": [92, 92, 93, 120], "900 K": [100, 100, 110, 130]}, "conductivity_over_relaxation_time_by_axis_1e18_per_ohm_m_s": {"a": {"300 K": [89, 89, 90, 110], "600 K": [100, 100, 100, 120], "900 K": [110, 110, 120, 130]}, "c": {"300 K": [66, 66, 71, 110], "600 K": [73, 74, 76, 110], "900 K": [85, 85, 87, 110]}}, "undoped_seebeck_coefficient_microvolt_per_K": {"300 K": -16, "600 K": -24, "900 K": -30}, "undoped_seebeck_coefficient_with_scattering_by_density_of_states_microvolt_per_K": {"300 K": 0, "600 K": -2, "900 K": -1}, "undoped_seebeck_coefficient_by_axis_microvolt_per_K": {"a": {"300 K": -5, "600 K": -13, "900 K": -23}, "c": {"300 K": -47, "600 K": -55, "900 K": -49}}, "undoped_conductivity_over_relaxation_time_1e18_per_ohm_m_s": {"300 K": 81, "600 K": 92, "900 K": 100}, "undoped_conductivity_over_relaxation_time_by_axis_1e18_per_ohm_m_s": {"a": {"300 K": 89, "600 K": 100, "900 K": 110}, "c": {"300 K": 66, "600 K": 73, "900 K": 85}}, "undoped_carriers_of_each_sign_per_cm3": {"300 K": 4.2e+20, "600 K": 5.4e+20, "900 K": 6.9e+20}, "fermi_level_above_the_conduction_band_bottom_eV": {"300 K": [0.12, 0.12, 0.13, 0.21], "600 K": [0.12, 0.12, 0.13, 0.21], "900 K": [0.11, 0.11, 0.12, 0.2]}, "conductivity_mass_in_electron_masses": {"300 K": [0.31, 0.31, 0.32, 0.39], "600 K": [0.35, 0.35, 0.35, 0.4], "900 K": [0.39, 0.39, 0.39, 0.42]}, "seebeck_mass_in_electron_masses": {"300 K": [1.6, 1.6, 1.7, 1.9], "600 K": [1.7, 1.7, 1.8, 1.9], "900 K": [1.9, 1.9, 1.9, 2.0]}, "highest_power_factor_over_relaxation_time_1e10_W_per_m_K2_s": {"300 K": 9.0, "600 K": 28, "900 K": 47}, "doping_at_that_power_factor_per_cm3": {"300 K": 1e+21, "600 K": 1e+21, "900 K": 1e+21}, "seebeck_coefficient_at_that_power_factor_microvolt_per_K": {"300 K": -28, "600 K": -49, "900 K": -61}, "overlap_of_these_bands_eV": 0.57}, "ground_state": {"method": "r²SCAN", "program": "dft", "energy_above_hull_meV_per_atom": 5, "magnetic_order": "none"}, "notes_on_the_results": {"notes": ["The undoped crystal's own electrons and holes change the coefficient by 10 μV/K or more up to 10²¹ per cm³ at 300 K, up to 10²¹ at 600 K and up to 10²¹ at 900 K, and the second set's often at heavier doping and lower temperature too. Those values hang on the overlap, and on giving electrons and holes the same relaxation time. HSE06 gives these bands no gap.", "The bands have an overlap of 0.57 eV, against an overlap of 0.73 eV without spin–orbit coupling. A narrow gap or an overlap can change much with the method, and these results with it.", "Within 0.3 eV of their bottom, the conduction bands have minima at a point near k = (0.16, 0.15, 0.88) (4 valleys), at a point near k = (0.36, 0.36, 0) (4 valleys, 0.04 eV higher), at a point near k = (0.05, 0.03, 0) (4 valleys, 0.14 eV higher) and at a point near k = (0.2, 0, 0.41) (8 valleys, 0.21 eV higher). Here k is in the reciprocal axes of the conventional cell. Valleys with a barrier of under 15 meV between them count as one.", "BoltzTraP2 interpolated the bands from 827 k-points that symmetry leaves distinct, and misses further points in and around the overlap by about 4 meV.", "If the real crystal has a gap, even HSE06 may leave it too narrow or closed, since the structure was relaxed without one, which can move the bonds that set it.", "The undoped values hang on the overlap, and the coefficient above all on the assumption that electrons and holes have the same relaxation time.", "The highest power factor is sought among the dopings of 10¹⁷ to 10²¹ per cm³ that give the coefficient the carriers' own sign, and leave the Fermi level within 0.5 eV of the overlap. At 300, 600 and 900 K it is still rising at one of those limits. At 300, 600 and 900 K its coefficient is under 100 μV/K in size, so the carriers' own conduction of heat would leave a poor thermoelectric."]}, "run_times": {"this_property": ["r²SCAN+SOC single point with band energies, 4 runs (4 atoms, 864 k-points): from 9 s (bands at 66 k-points) to 15 s (bands at 258 k-points) on 16 vCPUs (AMD EPYC), summing to 49 s.", "BoltzTraP2, band interpolation and Boltzmann transport (4 atoms, 6 bands, 827 irreducible k-points): 37 s on 4 vCPUs (Intel Xeon).", "BoltzTraP2, band interpolation and search for valleys (4 atoms, 6 bands, 827 irreducible k-points): 34 s on 4 vCPUs (Intel Xeon).", "Together these used 18 vCPU-minutes."]}}